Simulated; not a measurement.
{"formula": "C12H12Br2N8", "space_group": "C2/c", "property": "effective masses", "method": {"name": "r²SCAN+rVV10 without spin–orbit coupling or phonons, as the bare bands' conductivity masses, averaged over each edge's carriers at 300 K", "program": "The DFT code and BoltzTraP2 26.3.1", "known_error": "We have no test on crystals of molecules or on bands as narrow as its electrons', whose masses depend strongly on the functional, and whose real carriers often hop as small polarons."}, "notes": ["A carrier's mass is the harmonic mean over directions.", "The distance to the next band is the least at one k-point, among the states within 0.1 eV of the edge.", "Coordinates of k are in the reciprocal axes of the conventional cell.", "The remaining notes are on the crystal's structure and ground state.", "In a crystal of molecules, the gap in r²SCAN+rVV10 was typically 35 to 45% narrower than by G₀W₀ in our tests."], "structure": {"cell": {"a": 15.506, "b": 11.132, "c": 8.775, "beta": 100.82}, "sites": [["C", "4e", 0, 0.0809, 0.25], ["C", "4e", 0, 0.8303, 0.25], ["C", "8f", 0.0598, 0.0189, 0.3592], ["C", "8f", 0.0594, 0.1067, 0.8608], ["C", "8f", 0.1199, 0.1689, 0.9821], ["C", "8f", 0.1298, 0.4578, 0.2813], ["C", "8f", 0.2056, 0.4089, 0.2152], ["H", "4e", 0, 0.1781, 0.25], ["H", "4e", 0, 0.7328, 0.25], ["H", "8f", 0.0697, 0.4606, 0.1945], ["H", "8f", 0.1062, 0.0672, 0.4452], ["H", "8f", 0.1453, 0.4543, 0.8327], ["H", "8f", 0.223, 0.4741, 0.1328], ["H", "8f", 0.2369, 0.1087, 0.6957], ["N", "8f", 0.1163, 0.2854, 0.0157], ["N", "8f", 0.1827, 0.2965, 0.1338], ["N", "8f", 0.1868, 0.1132, 0.0778], ["N", "8f", 0.2257, 0.1953, 0.1734], ["Br", "8f", 0.1042, 0.3539, 0.4484]], "relaxed_in": "r²SCAN+rVV10", "starting_structure": "a measured one from the Crystallography Open Database"}, "values": {"electron_mass_mₑ": 8.8, "electron_masses_by_direction_mₑ": {"at 6° from a": 5.0, "along b": 12, "at 6° from the normal to the ab plane": 18}, "electron_density_of_states_mass_mₑ": 9.5, "effective_density_of_conduction_states_at_300_K_per_cm3": 7.4e+20, "conduction_bottom_at": "zone-boundary point k = (1, 0, 0)", "distance_to_the_next_conduction_band_eV": 0.0, "hole_mass_mₑ": 2.4, "hole_masses_by_direction_mₑ": {"at 14° from the normal to the ab plane": 1.5, "at 14° from a": 3.0, "along b": 4.3}, "hole_density_of_states_mass_mₑ": 2.3, "effective_density_of_valence_states_at_300_K_per_cm3": 8.7e+19, "valence_top_at": "zone-boundary point k = (1, 0, 0)", "distance_to_the_next_valence_band_eV": 0.42}, "ground_state": {"method": "r²SCAN+rVV10", "program": "dft", "energy_above_hull_meV_per_atom": 337, "magnetic_order": "none"}, "notes_on_the_results": {"notes": ["The remaining notes are on the crystal's structure and ground state.", "Its volume ends 6% smaller than in the measured structure from which it began. The calculation leaves out thermal and zero-point expansion."]}, "run_times": {"this_property": ["r²SCAN+rVV10 single point with band energies, 5 runs (68 atoms, 12 k-points): from 9 s (bands at 27 k-points) to 2.4 min (bands at 320 k-points) on 16 vCPUs, summing to 6.7 min.", "BoltzTraP2, band interpolation and Boltzmann transport (68 atoms, 7 bands, 377 irreducible k-points): 4 s on 4 vCPUs (AMD EPYC).", "Together these used 1.8 vCPU-hours."]}}